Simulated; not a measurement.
{"formula": "GdFe3(BO3)4", "space_group": "R32", "property": "the elastic constants, and the bulk, shear and Young's moduli", "method": {"name": "small strains, starting from the crystal as relaxed in r²SCAN", "program": "our DFT code", "run_in": "r²SCAN", "as_run": ["Our DFT code strained the relaxed crystal, in r²SCAN."], "by_quantity": ["bulk modulus: r²SCAN, Hill's mean"], "in_general": "The cell is strained slightly along each independent direction, its atoms are relaxed, and the elastic constants are read from the stresses, in the ground state's own method and magnetic order. The moduli are Hill's means for a dense polycrystal at 0 K. They say how a perfect crystal gives at first, and nothing of when it yields or breaks. Our DFT code, VASP or ABINIT gives the forces and stresses, and our own scripts fit the constants to them. Outside our DFT code they also relax the atoms, and they correct VASP's stress for its cutoff."}, "notes": ["Our DFT code strained the relaxed crystal, in r²SCAN."], "values": {"bulk_modulus_in_GPa": 180, "shear_modulus_in_GPa": 57, "Young's_modulus_in_GPa": 155}, "structure": {"cell": {"a": 9.57, "c": 7.585}, "sites": [["Gd", "3a", 0, 0, 0], ["Fe", "9d", 0.549, 0, 0], ["B", "3b", 0, 0, 0.5], ["B", "9e", 0.4488, 0, 0.5], ["O", "9e", 0.5923, 0, 0.5], ["O", "9e", 0.8561, 0, 0.5], ["O", "18f", 0.0241, 0.2116, 0.1829]], "relaxed_in": "r²SCAN", "starting_structure": "a measured one from the Crystallography Open Database"}, "notes_on_the_results": {"notes": ["Elastic constants in GPa (atoms relaxed under strains of about 1%, x along a and y in the plane of a and b): C₁₁ = 332, C₁₂ = 189, C₁₃ = 110, C₃₃ = 212, C₄₄ = 48.4, C₁₄ = 27.3.", "A polycrystal, by Hill's mean: bulk modulus 180 GPa, shear modulus 56.9 GPa, Young's modulus 155 GPa, Poisson's ratio 0.36."]}, "run_times": {"this_calculation": ["Our DFT code, r²SCAN relaxation in a fixed cell for the elastic constants, 5 runs (40 atoms, 50 k-points, spin-polarised): from 53 s to 2.2 min (both of those: 5 steps) on 16 vCPUs, summing to 7.0 min."]}}